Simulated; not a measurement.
{"formula": "BaAl(BO3)F2", "space_group": "P-62c", "property": "spin–orbit splittings at the band edges", "method": {"name": "r²SCAN with spin–orbit coupling", "program": "dft", "known_error": "In our tests on 11 semiconductors with no atom heavier than tellurium, r²SCAN's split-off energies were typically 5% under the measured ones (in Carrier and Wei, arXiv:cond-mat/0403409), while its gaps are usually too narrow, and its spin splittings have had only one test against measurement (Sakano et al., arXiv:1205.3005)."}, "notes": ["The bands, and so the gap, were made self-consistent with spin–orbit coupling, with no atom moved.", "The remaining notes are on the crystal's structure and ground state.", "The gap in r²SCAN is typically 20 to 30% too narrow, by our tests."], "values": {"r²SCAN_gap_without_the_coupling_eV": 7.21, "r²SCAN_gap_with_the_coupling_eV": 7.2, "valence_top_at": "H", "conduction_bottom_at": "Γ", "valence_spin_splitting_meV": 6, "conduction_spin_splitting_meV": 0, "conduction_spin_splitting_coefficient_α_eV_Å": "under 0.05"}, "measured": ["Measured: optical gap 7.52 eV (UV absorption edge)."], "structure": {"cell": {"a": 4.887, "c": 9.372}, "sites": [["Ba", "2a", 0, 0, 0], ["Al", "2c", "1/3", "2/3", 0.25], ["B", "2d", "2/3", "1/3", 0.25], ["O", "6h", 0.3829, 0.0555, 0.25], ["F", "4f", "1/3", "2/3", 0.0538]], "relaxed_in": "r²SCAN", "starting_structure": "a calculated one from the Materials Project"}, "ground_state": {"method": "r²SCAN", "program": "dft", "energy_above_hull_meV_per_atom": 0, "magnetic_order": "none"}, "notes_on_the_results": {"notes": ["Without the coupling, neither edge is a threefold level that lies clear of the other bands, so no split-off energy is given.", "Spins at the valence edge: the band's two branches lie 6.1 meV apart. The edge is a valley away from the k-points at which time reversal makes them meet, so it has no linear coefficient.", "Spins at the conduction edge: the band's two branches lie within 1 meV of each other. Near Γ they have no splitting that is linear in k, or one with a coefficient under 0.05 eV Å."]}, "run_times": {"this_property": ["r²SCAN+SOC single point with band energies (16 atoms, 75 k-points, with a search for the band edges over many further k-points): 20 s on 16 vCPUs (AMD EPYC)."]}}